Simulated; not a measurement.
{"title": "On YF₃(010), one Y atom takes 3 I in exchange for the surface's halide", "sort": "ligand exchange", "process": "A model of a step in thermal atomic layer etching. Materials and reagents are varied systematically, so this pair needn't be a known or workable etch.", "surface": "YF₃(010). The reacting atom is one of the top Y atoms, chosen for its low coordination. It starts with 8 F as neighbours, of which no F is terminal.", "notation": "Each energy is that of its equation's right side less the left, so it's negative where energy is released. What isn't in square brackets is a gas.", "series": [{"series": "On fluorides and fluorinated surfaces, a metal atom takes 3 I in exchange for the surface's halide", "what_changes": "the surface", "here": "YF₃(010)"}, {"series": "On YF₃(010), one Y atom takes 3 of an anionic ligand in exchange for the surface's halide", "what_changes": "the ligand", "here": "I"}, {"series": "On YF₃(010), one Y atom takes one I after another", "what_changes": "their number", "here": 3}, {"series": "On fluorides and fluorinated surfaces, a metal atom takes as many I as its valence", "what_changes": "the surface", "here": "YF₃(010)"}], "method": {"slab": "The slab was cut from the crystal, at r²SCAN+rVV10's lattice, as a stoichiometric and nonpolar one whose ending the learned potential PET-MAD chose. Both its sides were relaxed in r²SCAN+rVV10 before its lowest atoms were held. For this record DFT relaxed all but the 36 held atoms of the slab's 144 (Y₃₆F₁₀₈), in a periodic cell of 13.02 by 13.46 Å at 71° (1.66 nm²) that is 30 Å high.", "dft": "Plane-wave PAW DFT in our DFT code, with a cutoff of 570 eV (around which the plane waves fade out), the Γ point alone, Gaussian smearing of 0.02 eV and a dipole correction. Each gas is one molecule in a box, at the same cutoff. Structures were converged on r²SCAN+rVV10's own forces, to 0.03 eV/Å unless a doubt says otherwise, by our optimiser, in which a learned potential only chooses the next point. Each energy is then a single point with a search for lower electronic states, magnetic ones included. The values in HSE06-D3(BJ), rev-vdW-DF2, RPBE and ωB97M-V are such single points on r²SCAN+rVV10's structures, and not those methods' own minima or saddles. RPBE has no dispersion term, so can put a state that dispersion binds, as it does a large adsorbed molecule, far too high.", "search": "Each changed surface was searched with the potential PET-MAD-S 1.6, learned from r²SCAN without spin, with D3(BJ) added, in 432 to 480 relaxations from random starts, short hot dynamics, ligands placed anew and hops of anions. Only forms in which every ligand is whole and bonded to the reacting atom, and no other metal atom has moved by over 1.6 Å, were counted. Those counts include a deeper search, from new starts and with more moves of anions, for the surface with 2 I on its Y atom and 2 F fewer, the surface with 3 I on its Y atom and 3 F fewer and the surface without its Y atom and 3 F. The vacancy was also searched without the limit on moves, which gained 0.1 eV at most. Molecules' shapes and spins were searched with the learned potential OrbMol-v2. DFT relaxed the lowest one or few of each, and its own lowest is given. A lower form may exist.", "crystal": "The bulk crystal is YF₃ in the space group Pnma, relaxed in r²SCAN+rVV10, with a 4×3×5 mesh of k-points."}, "known_errors": ["This sort missed our check against the temperatures at which chlorosilanes and TiCl₄ begin to etch fluoride powders, which tests only an order. Over 17 cases, the energy of an atom's whole removal from one flat face in r²SCAN+rVV10 put 28 of 38 like pairs (74%) in the measured order, where the mark was 75% and chance gives 50%. Those cases rest on seven slabs, and no other ligand or sort of surface was tested.", "A search with twice the effort and another seed led DFT to a form of one of the changed surfaces over 0.1 eV lower in 11 of 46 repeated cases (by up to 1.33 eV). Those repeats were made without any deeper search. On halides, slabs with 1.5 to 2.1 times the atoms changed 12 cases' energies by 0.076 eV on average (2.1% of their mean size), and by at most 0.22. VASP, on the same structures and where it found the same total moments, changed 26 cases' energies by 0.035 eV on average (1.3% of their mean size), and by at most 0.18. A finer k-mesh changed 24 cases' energies by 0.007 eV on average (0.2% of their mean size), and by at most 0.08.", "With two or more ligands on the atom, one search alone can miss a far lower form. ", "Molecules and crystals passed our check of the changes between like cases, against measured or tabulated enthalpies, which include the vibrations that these energies lack. r²SCAN+rVV10's mean errors, with their shares of the enthalpies' mean size, were 0.17 eV (5%) for 19 sublimations of halides, 0.10 eV (9%) for 13 gaseous dimers and adducts, 0.31 eV (33%) for 9 gas reactions that each exchange two to four F for Cl (half of it from InF₃ alone) and 0.33 eV (35%) for 4 reactions that form gaseous acetylacetonates. In the first two groups its values mostly lie above the enthalpies. On r²SCAN+rVV10's structures the four shares were 4, 8, 50 and 52% in HSE06-D3(BJ); 11, 10, 39 and 46% in rev-vdW-DF2; 43, 42, 41 and 53% in RPBE; 4, 5, 35 and 24% in ωB97M-V.", "Energies are electronic ones, extrapolated to no smearing, with no zero-point, thermal or entropy terms and no spin–orbit coupling. They hold for this slab and coverage, and the slab's size wasn't varied for this case.", "These are differences between minima. No barrier was calculated, nor any decomposition of the ligands, and each gas is the one written molecule, though some would condense or form larger ones."], "values": [{"quantity": "energy to take up the last ligand from its acid", "definition": "[the surface with 2 I on its Y atom and 2 F fewer] + HI → [the surface with 3 I on its Y atom and 3 F fewer] + HF", "eV": {"r²SCAN+rVV10": 0.25, "HSE06-D3(BJ)": -0.02, "rev-vdW-DF2": 0.33, "RPBE": 0.63, "ωB97M-V": 0.17}, "agreement": "The 4 methods with dispersion lie on both sides of zero, and span 0.35 eV, or 140% of r²SCAN+rVV10's value. RPBE, without dispersion, has the same sign as r²SCAN+rVV10."}, {"quantity": "energy for the atom to leave with its ligands", "definition": "[the surface with 3 I on its Y atom and 3 F fewer] → [the surface without its Y atom and 3 F] + YI₃", "eV": {"r²SCAN+rVV10": 6.21, "HSE06-D3(BJ)": 6.08, "rev-vdW-DF2": 5.26, "RPBE": 2.33, "ωB97M-V": 6.55}, "agreement": "The 4 methods with dispersion agree on the sign, and span 1.29 eV, or 21% of r²SCAN+rVV10's value. RPBE, without dispersion, has the same sign as r²SCAN+rVV10."}, {"quantity": "energy for the atom to leave as its plain halide", "definition": "[the starting surface] → [the surface without its Y atom and 3 F] + YF₃", "eV": {"r²SCAN+rVV10": 6.57, "HSE06-D3(BJ)": 5.97, "rev-vdW-DF2": 5.6, "RPBE": 3.51, "ωB97M-V": 6.66}, "agreement": "The 4 methods with dispersion agree on the sign, and span 1.06 eV, or 16% of r²SCAN+rVV10's value. RPBE, without dispersion, has the same sign as r²SCAN+rVV10."}, {"quantity": "energy of the whole removal from this site", "definition": "[the starting surface] + 3 HI → [the surface without its Y atom and 3 F] + YI₃ + 3 HF", "eV": {"r²SCAN+rVV10": 6.82, "HSE06-D3(BJ)": 5.94, "rev-vdW-DF2": 6.14, "RPBE": 3.99, "ωB97M-V": 6.96}, "agreement": "The 4 methods with dispersion agree on the sign, and span 1.02 eV, or 15% of r²SCAN+rVV10's value. RPBE, without dispersion, has the same sign as r²SCAN+rVV10."}, {"quantity": "energy of the whole removal from the bulk crystal", "definition": "[one Y atom's share of the bulk crystal] + 3 HI → YI₃ + 3 HF", "eV": {"r²SCAN+rVV10": 5.07, "HSE06-D3(BJ)": 4.47, "rev-vdW-DF2": 4.66, "RPBE": 3.1, "ωB97M-V": 5.12}, "agreement": "The 4 methods with dispersion agree on the sign, and span 0.65 eV, or 13% of r²SCAN+rVV10's value. RPBE, without dispersion, has the same sign as r²SCAN+rVV10."}, {"quantity": "energy to take up the last ligand from another reagent", "definition": "[the surface with 2 I on its Y atom and 2 F fewer] + SiI₄ → [the surface with 3 I on its Y atom and 3 F fewer] + SiFI₃", "eV": {"r²SCAN+rVV10": -0.32, "HSE06-D3(BJ)": -0.39, "rev-vdW-DF2": -0.17, "RPBE": 0.15, "ωB97M-V": -0.4}, "agreement": "The 4 methods with dispersion agree on the sign, and span 0.23 eV, or 72% of r²SCAN+rVV10's value. RPBE, without dispersion, has the opposite sign to r²SCAN+rVV10."}, {"quantity": "energy of the whole removal from this site by that reagent", "definition": "[the starting surface] + 3 SiI₄ → [the surface without its Y atom and 3 F] + YI₃ + 3 SiFI₃", "eV": {"r²SCAN+rVV10": 5.1, "HSE06-D3(BJ)": 4.82, "rev-vdW-DF2": 4.64, "RPBE": 2.54, "ωB97M-V": 5.23}, "agreement": "The 4 methods with dispersion agree on the sign, and span 0.59 eV, or 12% of r²SCAN+rVV10's value. RPBE, without dispersion, has the same sign as r²SCAN+rVV10."}], "notes": ["With 2 I, a ligand is mainly bonded to a neighbouring Y atom.", "With 3 I, a ligand is mainly bonded to a neighbouring Y atom."], "states": {"about": "All of these are r²SCAN+rVV10's, unless a key names another method. An atom's number is its place in the cell, and a bonded neighbour is any atom within about 1.3 times the sum of the covalent radii. A slab's gap and edges are those of the whole thin slab at its k-points, surface states and underside included, so they aren't the material's own. Where a molecule has no bound empty level, its LUMO is a state of its box. The dipole is the whole cell's, and is positive where its positive end is on top. Numbers differ from state to state. Positions are those of the reacting atom, its ligands and their bonded neighbours, or of the atoms around a vacancy, with the vacuum along +z.", "each": [{"state": "the starting surface", "formula": "Y₃₆F₁₀₈", "bonded_neighbours_Å": {"Y27": "8 F at 2.22 to 2.46"}, "bonds_that_tie_it_to_the_surface_Å": {"Y27": [2.22, 2.22, 2.26, 2.27, 2.28, 2.32, 2.39, 2.46]}, "bader_charges_e": {"Y27": 2.43}, "gap_eV": {"r²SCAN+rVV10": 7.86, "HSE06-D3(BJ)": 9.2}, "band_edges_from_the_vacuum_eV": {"r²SCAN+rVV10": {"highest_filled": -9.48, "lowest_empty": -1.62}, "HSE06-D3(BJ)": {"highest_filled": -10.58, "lowest_empty": -1.39}}, "dipole_e_Å": 0.01, "positions_Å": "Y27 10.50 5.57 14.11; F57 12.57 6.51 14.15; F61 10.30 7.43 12.80; F67 8.23 6.51 14.16; F95 11.31 3.32 14.16; F101 11.38 5.33 11.98; F102 9.23 4.24 12.80; F124 10.25 7.39 15.37; F128 9.29 4.20 15.37"}, {"state": "the surface with 2 I on its Y atom and 2 F fewer", "formula": "Y₃₆I₂F₁₀₆", "other_starts_relaxed_by_dft_lie_higher_by_eV": [0.01, 0.06], "bonded_neighbours_Å": {"Y27": "F126 2.21, F101 2.26, F57 2.30, F100 2.31, F61 2.31, F94 2.32, F67 2.57, I143 3.15, I144 3.63"}, "bonds_that_tie_it_to_the_surface_Å": {"Y27": [2.21, 2.26, 2.3, 2.31, 2.31, 2.32, 2.57]}, "ligands'_bonds_to_metal_atoms_Å": ["I: I143–Y8 3.60, I143–Y11 3.13, I143–Y27 3.15", "I: I144–Y25 3.09, I144–Y27 3.63, I144–Y35 3.18"], "rise_from_its_starting_place_Å": 0.04, "bader_charges_e": {"Y27": 2.36, "I143": -0.67, "I144": -0.67, "sum over the ligands": -1.34}, "gap_eV": {"r²SCAN+rVV10": 5.03, "HSE06-D3(BJ)": 5.76}, "dipole_e_Å": -0.33}, {"state": "the surface with 3 I on its Y atom and 3 F fewer", "formula": "Y₃₆I₃F₁₀₅", "bonded_neighbours_Å": {"Y27": "F57 2.25, F125 2.27, F99 2.28, F61 2.29, F93 2.32, F121 2.54, I144 3.16, I143 3.21, I142 3.64"}, "bonds_that_tie_it_to_the_surface_Å": {"Y27": [2.25, 2.27, 2.28, 2.29, 2.32, 2.54]}, "ligands'_bonds_to_metal_atoms_Å": ["I: I142–Y25 3.08, I142–Y27 3.64, I142–Y35 3.18", "I: I143–Y27 3.21, I143–Y28 3.09, I143–Y31 3.57", "I: I144–Y8 3.42, I144–Y11 3.16, I144–Y27 3.16"], "rise_from_its_starting_place_Å": 0.03, "bader_charges_e": {"Y27": 2.32, "I142": -0.67, "I143": -0.67, "I144": -0.66, "sum over the ligands": -2.0}, "gap_eV": {"r²SCAN+rVV10": 4.91, "HSE06-D3(BJ)": 5.68}, "band_edges_from_the_vacuum_eV": {"r²SCAN+rVV10": {"highest_filled": -7.12, "lowest_empty": -2.2}, "HSE06-D3(BJ)": {"highest_filled": -7.52, "lowest_empty": -1.84}}, "dipole_e_Å": -0.42, "positions_Å": "Y8 13.28 8.73 14.15; Y11 9.05 8.83 14.06; Y25 13.31 2.26 14.12; Y27 10.66 5.49 14.14; Y28 8.96 2.24 14.09; Y31 6.31 5.54 14.18; Y35 14.90 5.63 14.09; F57 12.68 6.45 13.92; F61 10.41 7.41 12.93; F93 11.16 3.22 14.13; F99 11.33 5.26 11.97; F121 8.40 6.63 14.21; F125 9.18 4.24 12.96; I142 13.22 4.29 16.44; I143 8.77 4.25 16.42; I144 10.89 7.72 16.37"}, {"state": "HI", "formula": "HI", "bonded_neighbours_Å": {"H1": "I2 1.61"}, "bader_charges_e": {"H1": -0.06, "I2": 0.06}}, {"state": "HF", "formula": "HF", "bonded_neighbours_Å": {"H1": "F2 0.92"}, "bader_charges_e": {"H1": 0.72, "F2": -0.72}}, {"state": "the surface without its Y atom and 3 F", "formula": "Y₃₅F₁₀₅", "other_starts_relaxed_by_dft_lie_higher_by_eV": [0.08, 0.15], "bonded_neighbours_Å": {"F100": "Y27 2.15, Y29 2.22", "F60": "Y11 2.14, Y12 2.28", "F99": "Y12 2.16, Y26 2.18", "F124": "Y11 2.20, Y30 2.24", "F93": "Y25 2.17, Y27 2.21", "Y27": "F100 2.15, F96 2.20, F93 2.21, F103 2.22, F107 2.28, F125 2.28, F102 2.41", "Y11": "F60 2.14, F124 2.20, F70 2.23, F121 2.24, F64 2.25, F66 2.28, F57 2.48", "F56": "Y8 2.17, Y34 2.24"}, "gap_eV": {"r²SCAN+rVV10": 7.24, "HSE06-D3(BJ)": 8.47}, "dipole_e_Å": 0.33, "positions_Å": "Y11 9.01 8.77 13.99; Y27 9.16 2.35 14.03; F56 13.67 7.05 15.16; F60 10.40 7.58 12.88; F93 11.24 2.96 14.44; F99 11.41 5.34 11.85; F100 9.31 4.11 12.81; F124 8.19 6.81 14.54"}, {"state": "YI₃", "formula": "YI₃", "bonded_neighbours_Å": {"Y1": "I3 2.80, I4 2.80, I2 2.80"}, "bader_charges_e": {"Y1": 1.97, "I2": -0.66, "I3": -0.66, "I4": -0.66}, "homo_lumo_gap_eV": {"r²SCAN+rVV10": 3.49, "HSE06-D3(BJ)": 4.02}, "positions_Å": "Y1 8.07 8.14 8.12; I2 10.75 8.42 7.36; I3 6.26 6.86 6.40; I4 7.19 9.14 10.59"}, {"state": "YF₃", "formula": "YF₃", "bonded_neighbours_Å": {"Y1": "F2 1.99, F4 1.99, F3 1.99"}, "bader_charges_e": {"Y1": 2.32, "F4": -0.77}}, {"state": "SiI₄", "formula": "SiI₄", "bonded_neighbours_Å": {"Si1": "I5 2.44, I3 2.44, I2 2.44, I4 2.44"}, "bader_charges_e": {"Si1": 2.04, "I5": -0.51}}, {"state": "SiFI₃", "formula": "SiI₃F", "bonded_neighbours_Å": {"Si1": "F2 1.58, I5 2.42, I3 2.42, I4 2.42"}, "bader_charges_e": {"Si1": 2.5, "F2": -0.87, "I5": -0.54}}]}, "run_times": ["r²SCAN+rVV10 relaxation in our DFT code, with the learned potential PET-MAD choosing the steps, 11 runs (140 to 144 atoms): 48 to 142 s each on 16 vCPUs (AMD EPYC, Intel Xeon).", "r²SCAN+rVV10 single point in our DFT code, with a search for lower electronic states, 11 runs (140 to 144 atoms): 97 to 397 s each on 16 vCPUs (AMD EPYC, Intel Xeon, Intel Xeon 6975P-C).", "search for low forms with the learned potential PET-MAD and D3(BJ), 9 runs (140 to 144 atoms): 1,408 to 5,103 s each on 16 vCPUs (AMD EPYC, Intel Xeon).", "search for low forms with the learned potential PET-MAD and D3(BJ) (144 atoms): 2,673 s on 32 vCPUs (AMD EPYC).", "rev-vdW-DF2 single point in our DFT code, with a search for lower electronic states, 5 runs (140 to 144 atoms): 47 to 247 s each on 16 vCPUs (AMD EPYC, Intel Xeon).", "RPBE single point in our DFT code, with a search for lower electronic states, 5 runs (140 to 144 atoms): 35 to 78 s each on 16 vCPUs (AMD EPYC).", "HSE06-D3(BJ) single point in our DFT code, with a search for lower electronic states, 2 runs (140 to 144 atoms): 19 to 22 s each on one H200.", "ωB97M-V single point in our DFT code, with a search for lower electronic states, 2 runs (140 to 144 atoms): 54 s each on one H200.", "HSE06-D3(BJ) single point in our DFT code, with a search for lower electronic states, 2 runs (140 to 144 atoms): 21 s each on one H100.", "ωB97M-V single point in our DFT code, with a search for lower electronic states, 3 runs (140 to 144 atoms): 56 to 82 s each on one H100.", "HSE06-D3(BJ) single point in our DFT code, with a search for lower electronic states (144 atoms): 1,025 s on 16 vCPUs (Intel Xeon).", "search for a molecule's low forms with the learned potential OrbMol-v2, 6 runs (2 to 5 atoms): 9 to 16 s each on 8 vCPUs (AMD EPYC, Intel Xeon).", "r²SCAN+rVV10 relaxation of a molecule in our DFT code, with the learned potential OrbMol-v2 choosing the steps, 6 runs (2 to 5 atoms): 12 to 32 s each on 16 vCPUs (AMD EPYC, Intel Xeon).", "r²SCAN+rVV10 single point of a molecule in our DFT code, with a search for lower electronic states, 6 runs (2 to 5 atoms): 32 to 63 s each on 8 vCPUs (AMD EPYC, AMD EPYC 9755).", "rev-vdW-DF2 single point of a molecule in our DFT code, with a search for lower electronic states, 6 runs (2 to 5 atoms): 18 to 32 s each on 8 vCPUs (AMD EPYC, AMD EPYC 9755).", "RPBE single point of a molecule in our DFT code, with a search for lower electronic states, 6 runs (2 to 5 atoms): 9 to 57 s each on 8 vCPUs (AMD EPYC, Intel Xeon).", "HSE06-D3(BJ) single point of a molecule in our DFT code, with a search for lower electronic states, 3 runs (2 to 4 atoms): 19 to 25 s each on 8 vCPUs (AMD EPYC).", "ωB97M-V single point of a molecule in our DFT code, with a search for lower electronic states, 3 runs (2 to 4 atoms): 66 to 103 s each on 8 vCPUs (AMD EPYC).", "HSE06-D3(BJ) single point of a molecule in our DFT code, with a search for lower electronic states (4 atoms): 10 s on one H100.", "ωB97M-V single point of a molecule in our DFT code, with a search for lower electronic states (4 atoms): 14 s on one H100.", "HSE06-D3(BJ) single point of a molecule in our DFT code, with a search for lower electronic states, 2 runs (5 atoms): 11 to 17 s each on one H200.", "ωB97M-V single point of a molecule in our DFT code, with a search for lower electronic states, 2 runs (5 atoms): 18 to 20 s each on one H200.", "r²SCAN+rVV10 single point of the bulk crystal in our DFT code, with a search for lower electronic states (16 atoms): 11 s on 16 vCPUs (AMD EPYC).", "rev-vdW-DF2 single point of the bulk crystal in our DFT code, with a search for lower electronic states (16 atoms): 7 s on 16 vCPUs (AMD EPYC).", "RPBE single point of the bulk crystal in our DFT code, with a search for lower electronic states (16 atoms): 6 s on 16 vCPUs (AMD EPYC).", "HSE06-D3(BJ) single point of the bulk crystal in our DFT code, with a search for lower electronic states (16 atoms): 19 s on one H100.", "ωB97M-V single point of the bulk crystal in our DFT code, with a search for lower electronic states (16 atoms): 21 s on one H100."]}